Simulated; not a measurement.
{"formula": "Ba3SnS4", "space_group": "Pmm2", "property": "infrared spectrum", "method": {"name": "r²SCAN+rVV10, from the harmonic vibrations at Γ and the Born charges, with the response to a field in r²SCAN", "program": "dft", "known_error": "In our tests of r²SCAN on 200 measured infrared and Raman lines of 41 crystals, half of the frequencies were within 1.6% and nine in ten within 7%, soft ones worst, but no intensity was compared with a measurement."}, "notes": ["By symmetry, the optical modes are 2A2, seen in Raman spectra alone; and 7A1 + 5B1 + 7B2, seen in both Raman and infrared spectra.", "Only a few kinds of bond are examined in naming a mode's motion, so it may also stretch others.", "The lines are at their harmonic, transverse frequencies. Stability away from Γ wasn't calculated. Intensities are areas, averaged over directions and for a mole of the formula as it's written. A relative one has the largest as 100, and is null where symmetry forbids the line. Brackets give the direction of the field that is absorbed. Only the main shares of the kinetic energy are given.", "The values leave out spin–orbit coupling."], "caution": "The crystal's structure or ground state is in some doubt; see the notes after the results.", "structure": {"cell": {"a": 4.433, "b": 12.254, "c": 4.528}, "sites": [["Ba", "1a", 0, 0, 0], ["Ba", "2h", 0.5, 0.2626, 0.5027], ["Sn", "1b", 0, 0.5, 0.9447], ["S", "1c", 0.5, 0, 0.4981], ["S", "1d", 0.5, 0.5, 0.2713], ["S", "2g", 0, 0.2591, 1.0041]], "relaxed_in": "r²SCAN+rVV10", "starting_structure": "a calculated one from the Open Quantum Materials Database"}, "values": {"infrared_active_lines": 19, "strongest_line_cm-1": 138, "its_intensity_km_per_mol": 936, "total_intensity_km_per_mol": 3671, "highest_polar_longitudinal_frequency_cm-1": 262, "lines": [{"frequency_cm-1": 35, "symmetry": "B2 (∥ b)", "relative_intensity": 7, "raman_active": true, "kinetic_energy": "Ba 80%, S 20%"}, {"frequency_cm-1": 42, "symmetry": "A1 (∥ c)", "relative_intensity": 2, "raman_active": true, "kinetic_energy": "Sn 44%, Ba 33%, S 23%"}, {"frequency_cm-1": 44, "symmetry": "A2", "relative_intensity": null, "raman_active": true, "kinetic_energy": "Ba 87%"}, {"frequency_cm-1": 46, "symmetry": "B1 (∥ a)", "relative_intensity": 1, "raman_active": true, "kinetic_energy": "Ba 41%, Sn 39%, S 20%"}, {"frequency_cm-1": 54, "symmetry": "B2 (∥ b)", "relative_intensity": 44, "raman_active": true, "kinetic_energy": "Sn 71%, S 23%", "motion": "stretches Sn–S"}, {"frequency_cm-1": 59, "symmetry": "A1 (∥ c)", "relative_intensity": 0, "raman_active": true, "kinetic_energy": "Ba 83%"}, {"frequency_cm-1": 60, "symmetry": "B1 (∥ a)", "relative_intensity": 1, "raman_active": true, "kinetic_energy": "Ba 66%, Sn 19%"}, {"frequency_cm-1": 99, "symmetry": "B2 (∥ b)", "relative_intensity": 5, "raman_active": true, "kinetic_energy": "Ba 89%"}, {"frequency_cm-1": 104, "symmetry": "A1 (∥ c)", "relative_intensity": 0, "raman_active": true, "kinetic_energy": "Ba 84%"}, {"frequency_cm-1": 123, "symmetry": "B2 (∥ b)", "relative_intensity": 78, "raman_active": true, "kinetic_energy": "S 55%, Ba 38%"}, {"frequency_cm-1": 138, "symmetry": "B1 (∥ a)", "relative_intensity": 100, "raman_active": true, "kinetic_energy": "S 76%, Sn 24%", "motion": "stretches Sn–S"}, {"frequency_cm-1": 167, "symmetry": "B1 (∥ a)", "relative_intensity": 34, "raman_active": true, "kinetic_energy": "S 84%, Ba 16%"}, {"frequency_cm-1": 169, "symmetry": "A1 (∥ c)", "relative_intensity": 48, "raman_active": true, "kinetic_energy": "S 83%, Ba 17%"}, {"frequency_cm-1": 171, "symmetry": "B2 (∥ b)", "relative_intensity": 1, "raman_active": true, "kinetic_energy": "S 85%, Ba 15%"}, {"frequency_cm-1": 176, "symmetry": "A1 (∥ c)", "relative_intensity": 8, "raman_active": true, "kinetic_energy": "S 86%"}, {"frequency_cm-1": 179, "symmetry": "A2", "relative_intensity": null, "raman_active": true, "kinetic_energy": "S 87%"}, {"frequency_cm-1": 179, "symmetry": "B1 (∥ a)", "relative_intensity": 23, "raman_active": true, "kinetic_energy": "S 86%"}, {"frequency_cm-1": 188, "symmetry": "B2 (∥ b)", "relative_intensity": 7, "raman_active": true, "kinetic_energy": "S 95%"}, {"frequency_cm-1": 195, "symmetry": "A1 (∥ c)", "relative_intensity": 21, "raman_active": true, "kinetic_energy": "S 79%, Sn 20%", "motion": "stretches Sn–S"}, {"frequency_cm-1": 226, "symmetry": "A1 (∥ c)", "relative_intensity": 5, "raman_active": true, "kinetic_energy": "S 89%", "motion": "stretches Sn–S"}, {"frequency_cm-1": 246, "symmetry": "B2 (∥ b)", "relative_intensity": 4, "raman_active": true, "kinetic_energy": "S 92%"}]}, "ground_state": {"method": "r²SCAN+rVV10", "program": "dft", "energy_above_hull_meV_per_atom": 53, "magnetic_order": "none"}, "notes_on_the_results": {"notes": ["The Born charges, as means over directions and each element's atoms, are 2.69 for Ba, 2.84 for Sn and −2.73 for S. A line's dipole needn't follow from the mean Born charges, since their principal values run from 0.89 to 4.20 for Sn and from −4.72 to −1.72 for S.", "The remaining notes are on the crystal's structure and ground state.", "Learned potentials relaxed some other structures of this formula and put them higher, and DFT didn't calculate them, so one may still be lower.", "At its size, the gap in r²SCAN+rVV10 is typically 20 to 40% too narrow, by our tests, and can be under half the real one."]}, "run_times": {"this_property": ["r²SCAN+rVV10 finite-difference Γ-point phonons with their ground state, 2 runs (8 atoms): 81 s (100 k-points) and 5.2 min (378 k-points) on 16 vCPUs (Intel Xeon).", "r²SCAN DFPT permittivity and Born charges with their ground state (8 atoms, 100 k-points, 400-point k-mesh for the density and further k-points of its own for the field's response): 37 s on 16 vCPUs (Intel Xeon).", "Together these used 1.9 vCPU-hours."]}}